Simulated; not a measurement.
{"formula": "CsGaCl3", "space_group": "P-1", "property": "relaxed structure and formation energy", "method": {"name": "r²SCAN+rVV10", "program": "dft"}, "notes": ["A learned potential took the relaxation's first steps, and DFT finished it. No distortion of lower symmetry was looked for, except any that an order of spins or orbitals brings, so the crystal may be unstable against one.", "The hull is built from a list of measured and predicted phases of these elements, in the same method. Most of those were relaxed by a learned potential and then loosely by DFT, which in a few left the potential's cell as it was.", "A label such as Cl1 counts that element's sites, in the structure's order.", "The formation energy is relative to bcc Cs, α-Ga and Cl₂ molecules.", "Our list of phases has no other structure of this formula, so none was compared.", "The gap of a halide in r²SCAN+rVV10 is typically 25 to 35% too narrow, by our tests."], "values": {"formation_energy_eV_per_atom": -1.809, "energy_above_hull_meV_per_atom": 0, "cohesive_energy_eV_per_atom": 3.36, "band_gap_eV": 4.32, "gap_is_direct": false, "least_direct_gap_eV": 4.35, "density_g_per_cm3": 3.3, "volume_Å3_per_atom": 31.14, "magnetic_order": "none", "dimensions_of_bonding": 3, "is_polar": false, "nearest_neighbours_Å": {"Ga–Cl": 2.23, "Cs–Cl": 3.52}, "neighbours": {"Cs": "10 Cl at 3.52 to 3.79 Å", "Ga": "3 Cl (2 at 2.23 and 1 at 2.26 Å) and 1 Ga at 2.40 Å [GaCl₃, with angles of 100, 101 and 110°]", "Cl1": "1 Ga at 2.26 Å and 4 Cs at 3.52 to 3.79 Å", "Cl2": "1 Ga at 2.23 Å and 3 Cs (2 at 3.62 and 1 at 3.63 Å)", "Cl3": "1 Ga at 2.23 Å and 3 Cs (1 at 3.54, 1 at 3.55 and 1 at 3.64 Å)"}, "lowest_mixture_of_other_formulas": [{"formula": "CsGaCl4", "space_group": "Pnma", "share_of_atoms": 0.8, "formation_energy_eV_per_atom": -1.846, "structure_is_from": "the Materials Project"}, {"formula": "CsCl", "space_group": "Pm-3m", "share_of_atoms": 0.133, "formation_energy_eV_per_atom": -2.341, "structure_is_from": "the Materials Project"}, {"formula": "Ga", "share_of_atoms": 0.067}], "energy_above_that_mixture_meV_per_atom": -20}, "structure": {"cell": {"a": 5.781, "b": 7.229, "c": 8.168, "alpha": 66.99, "beta": 82.31, "gamma": 87.09}, "sites": [["Cs", "2i", 0.2511, 0.1916, 0.1731], ["Ga", "2i", 0.073, 0.3961, 0.6374], ["Cl", "2i", 0.1957, 0.7356, 0.12], ["Cl", "2i", 0.2644, 0.1205, 0.6352], ["Cl", "2i", 0.2922, 0.5689, 0.7337]], "relaxed_in": "r²SCAN+rVV10", "before_relaxation": {"source": "a guess, made by putting other elements into another crystal's structure, and relaxing or resizing it with learned potentials", "space_group": "P-1", "cell": {"a": 5.998, "b": 7.345, "c": 8.342, "alpha": 66.74, "beta": 85.08, "gamma": 88.43}, "sites": [["Cs", "2i", 0.2471, 0.1846, 0.1794], ["Ga", "2i", 0.0693, 0.4023, 0.6404], ["Cl", "2i", 0.1906, 0.7247, 0.1317], ["Cl", "2i", 0.2588, 0.1308, 0.6503], ["Cl", "2i", 0.2778, 0.5787, 0.7385]]}}, "notes_on_the_results": {"notes": ["No moments survive from a start with parallel spins.", "The band gap is indirect, from the zone-boundary point k = (0, 0, 0.5) to a point near k = (0.23, −0.08, 0.46). At their nearest, the two edges' k-points lie 0.27 Å⁻¹ apart. The least direct gap lies at the zone-boundary point k = (0, 0, 0.5). Here k is in the reciprocal axes of the conventional cell."], "on_the_method": {"known_error": "On compounds with a large volume per atom in our tests, it missed measured formation enthalpies by 0.06 eV per atom and volumes by 1.7% on average. Its competing phases and elements may have used any of our builds. Put on one zero, their energies agreed within 0.13 meV per atom in nine of ten, but about one magnetic run in fifty ended in another state."}}, "run_times": {"relaxation_and_ground_state": ["The learned potential PET-MAD, first guess at the structure, which DFT may not use (10 atoms): 12 s on 4 vCPUs (AMD EPYC).", "r²SCAN+rVV10 single point, 2 runs (10 atoms): 6 s (36 k-points, spin-polarised) and 9 s (140 k-points) on 16 vCPUs (AMD EPYC).", "r²SCAN+rVV10 relaxation (10 atoms, 36 k-points, 7 steps): 10 s on 16 vCPUs (AMD EPYC).", "r²SCAN+rVV10 single point with band energies, 2 runs (10 atoms, 36 k-points): 7 s (bands at 38 k-points) and 12 s (bands at 140 k-points) on 16 vCPUs (AMD EPYC).", "Together these used 13 vCPU-minutes."]}}